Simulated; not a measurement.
{"property": "capture of carriers at a defect's level", "host": "β-Ga₂O₃", "formula": "Ga2O3", "space_group": "C2/m", "defect": "an interstitial O", "symbol": "O_i", "level": "(0/-1)", "series": ["Capture at the levels of O_i in β-Ga₂O₃", "Capture at the (0/-1) level of O_i in β-Ga₂O₃, alone and with a neighbouring defect", "Capture at the (0/-1) level of interstitials in β-Ga₂O₃", "Capture at the (0/-1) level of interstitial O, in several hosts"], "method": "Every value is calculated by DFT, and not measured, in our plane-wave PAW DFT code. Each is under its method's name: the screened hybrid HSE06; DD-r²SCAN, which is r²SCAN with a share of 1/ε∞ = 0.265 of unscreened exact exchange; the middle-range hybrid HISS; or plain r²SCAN, whose gap is too narrow. The cell has 170 sites, on r²SCAN's lattice, with one mean-value k-point and smooth cutoffs centred on 510 eV (HSE06 and HISS) and 540 eV (DD-r²SCAN and r²SCAN). Each charge's start came from a search of many sites, shapes and spins in r²SCAN and HSE06, on an earlier build. HSE06 relaxed those starts. To find two states that a downhill path joins, one charge's structure is then given the other charge and relaxed. Each method relaxed both states at those spins, and followed each along the line through the minima, with closed shells kept unpolarised. Lower electronic states were searched for at both minima's structures, and not at the other points. The points take a looser SCF tolerance than the default, which moved a test's energy by under 0.2 meV. Where the carrier leaves its orbital on the defect, the difference of the two curves is extended as a straight line. Levels have Kumagai and Oba's correction (Phys. Rev. B 89, 195205), and count from that method's own band edges. The ions beyond the cell are added, as a second vibration that a point charge displaces, to the relaxation energies, Huang–Rhys factors, light, barriers and cross-sections. Cross-sections follow Alkauskas, Yan and Van de Walle (Phys. Rev. B 90, 075202), on each method's anharmonic curves. All take HSE06's electron–phonon coupling with the bands within 26 meV of the edge, uncorrected for the cell's charge, and a point charge's Sommerfeld factor at HSE06's harmonic mean mass. That analysis is by our own code. There is no spin–orbit coupling, dispersion term, vibrational entropy or narrowing of the gap by vibrations.", "lab_check": {"result": "This kind missed most of the marks that were set before it was compared with measurements. Only its levels passed. The figures are HSE06's, mostly for Si, Ge and GaN, and no gate oxide or silicon nitride was checked.", "levels": "Passed in HSE06 and DD-r²SCAN, and missed in the other two. 55 of 57 were found, and missed by 0.13 eV on average (10% of the gap), and by up to 0.67. DD-r²SCAN's missed by 0.13, HISS's by 0.18 and r²SCAN's by 0.28. Differences within a host missed by 0.14 eV, which is 90% of their mean size, though those over 0.2 eV had the right sign in 93% of pairs. The only three in oxides (Ga₂O₃ and ZnO) were all about 0.4 eV too shallow (34 to 71% of their depth). HSE06's gaps of GaN and AlN are 8% too narrow, and the other hybrids' 5 to 16% too wide. Oxides' gaps may be further off.", "relaxation_energies": "Missed. 20 were too large by 0.17 eV on average (53% of the measured mean), as an offset and not a factor, and the other hybrids' were larger still. In GaN about 0.07 eV of that comes from how the measured ones are defined. Changes within a host were good to 28%, and those over 0.1 eV had the right sign in 96% of pairs. Ten phonon energies were 37% too low, largely as they leave out the ions beyond the cell.", "light": "Missed. All 16 energies were too low, by 0.45 eV on average (17%; DD-r²SCAN's missed by 12% and HISS's by 11%) and by up to 1.3 in ZnO, though changes over 0.2 eV within a host all had the right sign. Ten widths in GaN were within 11% on average, but their order was unreliable.", "cross_sections": "Missed badly. 30 of 44 got a value. The 16 that release under three times their relaxation energy were off by a median factor of 10, and by up to 10⁵. The other 14 were off by a median factor of about 6,000, and by up to 10¹⁰ or more, nearly all too low, as were all 7 at attractive centres.", "barriers": "Missed. The cross-sections' own had a value for only 11, which missed by 0.02 eV on average, or as much as their size. Of the 16 classical barriers on the curves, 8 were under 0.1 eV, and the rest were 0.12 to 2.3 eV. So a high barrier or a small cross-section here doesn't show that the real capture is slow."}, "known_error": "A random sample, of 69 levels of 25 defects, was repeated in HSE06 in a cell about twice as large, at one k-point. In gaps over 2 eV the levels moved by 0.3% of the gap on average, the relaxation energies by 1.5% of their mean and the barriers by 5% of theirs. In narrower gaps those were 1.3%, 7% and 27%, the last mostly in a few cases. Cross-sections typically moved under twofold, but at worst by over 10⁵ (in Ge). By the later, fuller set of those repeats, about one in nine distances between the minima, and one in seven Huang–Rhys factors, moved by 10% or more. Searching 26 crossings in all coordinates changed their barriers by about 20% of their mean, and lowered 5 by over 0.1 eV. In a small cell, VASP's HSE06 repeated 172 sums of the two relaxation energies to 0.3% of their mean in the wider gaps, and to 0.5% in the narrower. In one more it ended in another electronic state, and was 55% higher. A barrier that rests on an extended curve is rough. Searching 61 defects again, with three times the random moves, found a lower state at 7 of their 183 stable charges (4%).", "definitions": "Q is the mass-weighted distance along the straight line from the higher charge's minimum (x = 0) to the lower's (x = 1). A charge's relaxation energy is its energy at the other's structure above its own minimum. Its phonon energy is from the cell's curvature along Q about that minimum, and its Huang–Rhys factor counts the phonons in its relaxation. A barrier on the curves is the least classical energy at which the two states meet, with the carrier at its band's edge. Tunnelling or a crossing off the line can make a real activation energy far lower, and a repulsive centre's field adds to it. Marcus's is (released − λ)²/4λ, for the mean relaxation energy λ, where the two are within twofold. A capture is inverted if it releases more than the final charge's relaxation energy. Light's energies are vertical ones, between the level and that band's edge. They're given where they lie in the gap and both charges keep the carrier on the defect, and don't show that it glows. A width is at half height, for a Gaussian. It takes one vibration along the line for all those in the cell, and so is narrower than they would give wherever soft and stiff ones both take part. A cross-section is for direct capture by many phonons alone, into one final structure, and is the coefficient over √(3kT/m), with the density-of-states mass. It leaves out capture through excited or hydrogen-like states, other vibrations, Auger capture and light, so a real one can be far larger. The carrier is taken to be in its band, though many oxides trap holes by themselves. A host's atom between the sites, with an empty site beside it, has sometimes just swung aside by about 1 Å, with its bonds whole. A small v is a vacancy.", "notes_with_values_in_HSE06_unless_they_name_another_method": ["In this host HSE06 traps a hole with no defect, about 0.24 eV from its band's edge. So a defect binds one only by as much as its level is deeper than that.", "Some of these results are doubtful; see the notes after them."], "band_gap_eV": {"HSE06": 4.21, "DD-r²SCAN": 5.54, "HISS": 5.39, "r²SCAN": 3.02}, "level_above_valence_band_eV": {"HSE06": 3.52, "DD-r²SCAN": 4.12, "HISS": 4.32, "r²SCAN": 2.37}, "distance_between_the_minima_u½Å": {"HSE06": 6.01, "DD-r²SCAN": 6.02, "HISS": 6.21, "r²SCAN": 5.79}, "longest_move_of_an_atom_Å": {"HSE06": 0.89, "DD-r²SCAN": 0.9, "HISS": 0.92, "r²SCAN": 0.85}, "part_of_each_relaxation_energy_from_ions_beyond_the_cell_eV": 0.3, "states": [{"charge": 0, "net_spin_μB": 0, "structure_in_HSE06": "One O lies 0.92 Å from a 3-fold site of O, with 1 O at 1.42 Å and 1 Ga at 1.85 Å.", "relaxation_energy_eV": {"HSE06": 2.78, "DD-r²SCAN": 3.0, "HISS": 3.35, "r²SCAN": 2.12}, "phonon_energy_meV": {"HSE06": 33, "DD-r²SCAN": 34, "HISS": 34, "r²SCAN": 31}, "Huang_Rhys_factor": {"HSE06": 79.0, "DD-r²SCAN": 84.0, "HISS": 93.0, "r²SCAN": 62.0}}, {"charge": -1, "net_spin_μB": 1, "structure_in_HSE06": "One O lies between the sites, with 4 Ga at 1.99 to 2.54 Å and 2 O at 2.13 Å.", "relaxation_is_a_rough_one_from_an_extended_curve_in": "HSE06, DD-r²SCAN, HISS and r²SCAN", "relaxation_energy_eV": {"HSE06": 4.5, "DD-r²SCAN": 5.09, "HISS": 5.44, "r²SCAN": 3.68}, "phonon_energy_meV": {"HSE06": 34, "DD-r²SCAN": 36, "HISS": 36, "r²SCAN": 34}, "Huang_Rhys_factor": {"HSE06": 130.0, "DD-r²SCAN": 140.0, "HISS": 150.0, "r²SCAN": 100.0}}], "electron_capture": {"reaction": "O_i(0) + e⁻ → O_i(-1)", "centre": "neutral", "energy_released_eV": {"HSE06": 0.69, "DD-r²SCAN": 1.42, "HISS": 1.07, "r²SCAN": 0.66}, "barrier_rests_on_an_extended_curve_in": "HSE06 and r²SCAN", "Marcus's_barrier_eV": {"HSE06": 0.6, "DD-r²SCAN": 0.42, "HISS": 0.63, "r²SCAN": 0.43}, "absorbed_light_that_frees_the_carrier_eV": {"HSE06": 3.47, "DD-r²SCAN": 4.43, "HISS": 4.42, "r²SCAN": 2.78}, "direct_multiphonon_cross_section_at_300_K_cm²": {"HSE06": "under 1e-24", "DD-r²SCAN": "under 1e-24", "HISS": "under 1e-24", "r²SCAN": "under 1e-24"}, "in_HSE06": {"coupling_eV_per_u½Å": 0.016, "coupling_taken_at": "O_i(-1)", "Sommerfeld_factor_at_300_K": 1.0}}, "hole_capture": {"reaction": "O_i(-1) + h⁺ → O_i(0)", "centre": "attractive", "energy_released_eV": {"HSE06": 3.52, "DD-r²SCAN": 4.12, "HISS": 4.32, "r²SCAN": 2.37}, "barrier_on_the_curves_eV": {"DD-r²SCAN": "not found, as the level stops moving", "r²SCAN": 0.02}, "Marcus's_barrier_eV": {"HSE06": 0.0, "DD-r²SCAN": 0.0, "HISS": 0.0, "r²SCAN": 0.02}, "emitted_light_eV": {"HSE06": 0.73, "DD-r²SCAN": 1.11, "HISS": 0.97, "r²SCAN": 0.24}, "its_width_at_0_K_eV": {"HSE06": 0.47, "DD-r²SCAN": 0.48, "HISS": 0.49}, "doubts_on_the_cross_section": "In HSE06 and HISS the curves cross close to the minimum at which the coupling was taken, where a coupling that is linear in the move vanishes, so the cross-section may be off tenfold or more, mostly by being too small. An attractive centre often captures much faster through its hydrogen-like states.", "direct_multiphonon_cross_section_at_300_K_cm²": {"HSE06": 4.4e-16, "HISS": 2.9e-17}, "its_range_among_the_hybrids_in_decades": 1.2, "in_HSE06": {"coupling_eV_per_u½Å": 0.03, "coupling_taken_at": "O_i(-1)", "Sommerfeld_factor_at_300_K": 28.0, "coefficient_at_300_K_cm³_per_s": 2.7e-09, "cross_section_cm²": {"150 K": 3.5e-16, "450 K": 6.9e-16}, "its_activation_energy_near_300_K_eV": 0.02}}, "agreement_between_methods": {"the_level_lies": {"in the gap's upper half": "HSE06, DD-r²SCAN, HISS and r²SCAN"}, "the_lower_barrier_on_the_curves_is": {"the hole's": "HSE06, HISS and r²SCAN"}, "the_electron's_capture_is": {"not inverted": "HSE06, DD-r²SCAN, HISS and r²SCAN"}, "the_hole's_capture_is": {"inverted": "HSE06, DD-r²SCAN, HISS and r²SCAN"}, "range_of_λ_among_the_hybrids_as_percent_of_its_mean": 19}, "atoms_in_HSE06": {"orbital_that_takes_the_carrier": "By Löwdin's projections at x = 0.5 and one k-point, which can make like atoms differ, it has 50% on O1 (mostly p), 35% on O2 (mostly p) and 5% on O3 (mostly p), and 1% on the half of the atoms that is furthest from the defect.", "bonds_and_near_distances_that_change_most_Å_from_0_to_-1": ["Ga3–O1 2.796 → 1.996", "O2–O1 1.418 → 2.129", "Ga1–O2 2.324 → 1.880", "O1–O3 2.51 → 2.13", "Ga1–O1 1.854 → 1.995", "Ga2–O5 1.955 → 2.080", "Ga1–O4 1.817 → 1.896"], "columns": "atom | place at x = 0, in Å from the defect's middle | move to x = 1, in Å | moments at x = 0 and 1, in μB | Bader charges likewise", "nearest_atoms": ["O1 | 0.00 0.00 0.00 | -0.49 -0.74 0.03 | 0.00 0.66 | -0.67 -0.94", "O2 | 1.12 0.01 -0.87 | 0.18 0.08 0.12 | 0.00 0.16 | -0.77 -1.26", "Ga1 | 1.15 0.01 1.46 | -0.11 -0.05 -0.35 | 0.00 0.00 | 1.99 2.02", "O3 | -1.86 -1.53 0.73 | -0.42 -0.06 0.09 | 0.00 0.16 | -1.33 -1.26", "Ga2 | 1.16 -1.60 -1.90 | -0.04 0.08 0.13 | 0.00 0.00 | 2.05 2.05", "Ga3 | -2.10 -1.49 -1.09 | 0.09 0.04 0.04 | 0.00 0.00 | 1.99 2.02", "O4 | 2.15 1.52 1.47 | -0.06 -0.03 0.02 | 0.00 0.00 | -1.33 -1.34", "O5 | 1.25 -3.05 -3.20 | 0.00 0.01 0.02 | 0.00 0.00 | -1.35 -1.35"]}, "curves_in_HSE06": {"columns": "x | Q in u½Å | the cell's energy in eV above its own minimum, of O_i(0) | of O_i(-1). Brackets mark a point that the curve leaves out, as one charge's electrons are changing their state there or before it, and a dash one that wasn't obtained.", "points": ["-0.85 | -5.09 | 2.520 | (3.865)", "-0.56 | -3.36 | 1.326 | (2.687)", "-0.35 | -2.10 | 0.578 | (1.947)", "-0.17 | -1.04 | 0.148 | (1.522)", "0.00 | 0.00 | 0.000 | (1.375)", "0.12 | 0.75 | 0.075 | (1.449)", "0.25 | 1.50 | 0.284 | (1.649)", "0.38 | 2.25 | 0.594 | (1.782)", "0.50 | 3.01 | 0.964 | 1.203", "0.62 | 3.76 | 1.352 | 0.672", "0.75 | 4.51 | 1.734 | 0.298", "0.88 | 5.26 | 2.106 | 0.075", "1.00 | 6.01 | 2.487 | 0.000", "1.17 | 7.04 | 3.082 | 0.154", "1.33 | 8.01 | 3.813 | 0.634", "1.48 | 8.90 | 4.729 | 1.439", "1.62 | 9.75 | (5.951) | 2.633"]}, "host_crystal": {"primitive_cell_Å": ["0.0000 3.0398 0.0000", "-1.3888 0.0000 5.6410", "6.1283 -1.5199 0.0022"], "supercell_matrix": [[-2, -2, -1], [-4, 1, 0], [1, -1, -2]], "nearest_image_Å": 12.6, "means_over_directions_in_r²SCAN": {"optical_permittivity": 3.78, "static_permittivity": 11.0, "mean_longitudinal_optical_phonon_meV": 80}, "masses_of_one_band_and_valley_in_HSE06": {"electron": {"density_of_states": 0.27, "harmonic_mean": 0.27}, "hole": {"density_of_states": 3.7, "harmonic_mean": 3.6}}}, "notes_on_the_results": {"notes_with_values_in_HSE06_unless_they_name_another_method": ["This O_i(0) lies 0.03 eV above the lowest that was found at that charge. The level between the two charges' lowest states is at 3.55 eV from the valence band's edge.", "At the other charge's structure O_i(0) has a lower electronic state than the one whose values are given: by 0.13 eV in DD-r²SCAN (net spin 0 μB) and 0.10 eV in HISS (net spin 0 μB).", "O_i(-1) is never the lowest charge (a negative U), by at least 0.25 eV: 0 and -2 are equal at 3.29 eV from the valence band's edge.", "In HSE06, DD-r²SCAN, HISS and r²SCAN an atom moves by over 0.6 Å, so one straight vibration describes the change only roughly.", "In DD-r²SCAN the level stops moving along the line before it reaches the valence band. An excited state, which an extended curve may follow, or other motions could still take it there, so this doesn't show that holes are captured slowly."]}, "run_times": ["HSE06 relaxation and search for lower electronic states in our DFT code, 3 runs (171 atoms): 20 to 26 s each on one H100.", "HSE06 in our DFT code: both charges' relaxations, the points of both curves, and the searches for lower electronic states (171 atoms): 257 s on one H100.", "HSE06 relaxation of the perfect supercell, and band edges in the primitive cell, in our DFT code (170 atoms): 19 s on one H200.", "HSE06 electron–phonon couplings with the band edges in our DFT code (171 atoms): 109 s on one H100.", "DD-r²SCAN in our DFT code: both charges' relaxations, the points of both curves, and the searches for lower electronic states (171 atoms): 349 s on one H100.", "DD-r²SCAN relaxation of the perfect supercell, and band edges in the primitive cell, in our DFT code (170 atoms): 17 s on one H200.", "HISS in our DFT code: both charges' relaxations, the points of both curves, and the searches for lower electronic states (171 atoms): 329 s on one H100.", "HISS relaxation of the perfect supercell, and band edges in the primitive cell, in our DFT code (170 atoms): 51 s on one H200.", "r²SCAN in our DFT code: both charges' relaxations, the points of both curves, and the searches for lower electronic states (171 atoms): 1,335 s on 32 vCPUs (AMD EPYC 9755).", "r²SCAN relaxation of the perfect supercell, and band edges in the primitive cell, in our DFT code (170 atoms): 20 s on 32 vCPUs (AMD EPYC)."]}